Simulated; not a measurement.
{"defect": "interstitial H", "place": "5.6 Å into the amorphous HfO₂ from interface 2, monolayer WSe₂ over amorphous HfO₂", "stack": "amorphous HfO₂ on monolayer WSe₂", "series": ["interstitial H in a stack of amorphous HfO₂ on monolayer WSe₂, by its depth at interface 2, monolayer WSe₂ over amorphous HfO₂"], "model": "The clean cell has 210 atoms and is 13.2 × 11.4 Å in the plane. It repeats 6 Å of monolayer WSe₂ and 14 Å of amorphous HfO₂, with no vacuum. The periodic stack alternates unstrained monolayer WSe₂ with amorphous HfO₂, whose outermost O atoms are 12 Å apart, across van der Waals gaps. Two Se atoms have weak bonds, of 3.2 and 3.3 Å, to exposed Hf. The oxide's faces have 2.7 hydroxyl groups per nm². The oxide was melted and quenched alone, between flat walls, on the learned potential NEP89, and then annealed on the learned potential PET-MAD, while a restraint kept the film from polarising along the normal. This one was chosen from 8 that r²SCAN+rVV10 relaxed, by their energies, gaps, built-in fields and odd coordinations. r²SCAN+rVV10 aged it by keeping whichever of 126 local disturbances lowered it, and relaxed its atoms and its period. It is one model of many possible local structures.", "method": "Plane-wave PAW DFT in our DFT code, with waves that fade out about a cutoff of 510 eV and end at 561, the one k-point (¼, ¼, ¼) and 0.01 eV of Gaussian smearing. The meta-GGA r²SCAN and the screened hybrid HSE06 each relaxed all the atoms, at a fixed lattice. In this stack r²SCAN has rVV10 and HSE06 has D3(BJ), and the others have no dispersion. In the model that corrects for periodic images, the sheet has its bulk crystal's permittivities over one layer's spacing, and a further 0.6 Å of vacuum, with smoothed edges, parts it from the insulator on each side. That width was fitted to the far atoms' potentials in 58 charged states of such stacks with glasses, and in five with h-BN. The learned potential PET-MAD, which knows no charge, relaxed 70 starts near this site and proposed 32 forms. Rough neutral single points, and then the relaxed states' orbitals, suggested which charges could be stable with the Fermi level between about -1.6 and 3.2 eV on HSE06's scale below. No charge past ±4 was tried, nor past ±2 in a cell that differs from the clean one only by an O atom or an added H. r²SCAN relaxed the likeliest forms, and some that were built by rule, with the charge +1, 0 or −1. In each charge that it held, it also relaxed any new form among the lowest two that another learned potential found from those forms and 32 or more distortions. That search had two rounds, whose starts and forms are counted together, repeats included. The second had more and other distortions, and handed up to twice as many forms to r²SCAN. HSE06 relaxed the lowest of them and further starts, with the charge +1, 0 or −1. Each charge's lowest state was then solved again, in every functional, with a free spin and a search for lower electronic states. A charge counts only if it stays at the defect. Its periodic images are removed by this study's own solution of Komsa and Pasquarello's model, with a Gaussian charge and a fitted dipole between layers of calculated permittivity, lined up at the far atoms. As a check, HSE06 relaxed each state again in a cell of twice the area, without that search. A layer's band edges are calculated apart, in the same functional on a k-mesh, and lined up by the potential at its inner atoms. They are the bulk material's, and lack a thin layer's confinement, though a monolayer's are those of the lone sheet. A crystal's have r²SCAN's shift from spin–orbit coupling, which nothing else has, and a glass's lie in the tails of its bands. No energy has vibrations or temperature.", "known_errors": "Against 10 measured levels of dangling bonds at Si and SiC under SiO₂, HSE06 was 0.58 eV off on average (28% of the gap). That failed our check, as it did no better between like cases than predicting no change. On Si its +1/0 levels were on average 0.31 eV too low (28%), and its 0/−1 levels 0.13 eV too high (12%). On SiC those of a C adatom over a second-layer C, which may not be the measured centre, were 2.01 eV too high (62%). Against 46 measured levels of main-group defects in bulk crystals, placed in the middle of such stacks' channels, HSE06 gave a value for 43, and was 0.13 eV off on average (7% of the gap). That missed our marks, but beat predicting no change between like cases. Against 24 measured levels of transition metals placed likewise, HSE06 was 0.18 eV off on average (13% of the gap). That passed our check. Against 9 measured levels in insulators, which are less surely assigned, HSE06 gave a value for 7, and was 0.54 eV off on average (8% of the insulator's calculated gap), mostly too low. That missed our marks, but beat predicting no change between like cases. Against 36 measured valence offsets at insulators, HSE06 was 0.73 eV off on average (36% of their size), mostly too low. That missed our marks, but beat predicting no change between like cases. HSE06's isotropic hyperfine couplings were a median of 22% from 9 measured ones. That missed our marks, but beat predicting no change between like cases. A 4×4 k-mesh moved r²SCAN's formation energies of seven defects by up to 0.03 eV (about 1%) in a stack on Si that is 12 Å wide, and a Si vacancy's by 0.18 eV (about 5%) in one of 11 Å. The search for forms had one round unless the method says two, and it can miss a lower one, above all in a glass. After one round, a harder search put some charge over 0.1 eV lower in r²SCAN in 18 of 70 random defects, by 0.55 eV on average (19% of those formation energies) and up to 1.3. After two, a third round did so in 8 of 50 others, by 0.47 eV on average (23% of those formation energies) and up to 1.0. A state with fewer than two unpaired electrons had our DFT code's light search for lower electronic states, and its standard one lowered none of 180 such states. In 139 defects, VASP's r²SCAN levels on the same structures differed by 0.02 eV on average (0.8% of the first layer's HSE06 gap).", "notes": ["The defect may have further levels in its own layer's wider gap, since a charge whose orbital lies in the bands of monolayer WSe₂ can't be kept on it here.", "At a level outside the gap of monolayer WSe₂, one of the two charges would in time give its carrier to those bands. It stays at the defect here, since this thin cell's gap is wider or its own atoms hold it.", "In the cell of twice the area, the stack rearranged far from the defect in charge −1, so that gives no check."], "conventions": "Edges, levels and orbitals count from each functional's own valence edge of monolayer WSe₂, where that layer comes nearest to the defect. A formation energy has the Fermi level there, and exchanges atoms with H₂ molecules. Atoms keep their numbers in the clean stack. The near atoms' places count from the defect's centre, with z across the layers. Each is at its periodic image nearest that, so a bond may cross the cell's edge. An IAO charge is an atom's charge in our DFT code's intrinsic atomic orbitals. A distortion leaves out any shift of the whole sheet against the film.", "band_edges_eV": {"HSE06": {"monolayer WSe₂": {"valence": 0.0, "conduction": 1.75}, "amorphous HfO₂": {"valence": -2.31, "conduction": 3.25}}, "HISS": {"monolayer WSe₂": {"valence": 0.0, "conduction": 1.82}, "amorphous HfO₂": {"valence": -2.84, "conduction": 3.52}}, "TASK": {"monolayer WSe₂": {"valence": 0.0, "conduction": 1.49}, "amorphous HfO₂": {"valence": -1.84, "conduction": 3.48}}, "r²SCAN": {"monolayer WSe₂": {"valence": 0.0, "conduction": 1.41}, "amorphous HfO₂": {"valence": -1.78, "conduction": 2.64}}}, "lowest held charges as the Fermi level rises through the gap of monolayer WSe₂": {"HSE06": ["+1", "−1"], "HISS": ["+1", "−1"], "TASK": ["+1"], "r²SCAN": ["+1", "−1"]}, "charge_transition_levels": [{"charges": "+1/0", "eV": {"HSE06": 3.49, "HISS": 3.66, "TASK": 3.51, "r²SCAN": 3.03}, "against monolayer WSe₂": {"over the conduction edge": ["HSE06", "HISS", "TASK", "r²SCAN"]}, "in_HSE06": {"both_charges_can_be_the_lowest": false, "mass_weighted_distortion_angstrom_root_u": 13.3, "note": "The two charges differ in their bonds, so the distortion and any relaxation energy include that rebonding, which may have a barrier.", "from the edges of monolayer WSe₂, eV": {"over_valence": 3.49, "under_conduction": -1.74}, "from the edges of amorphous HfO₂, eV": {"over_valence": 5.8, "under_conduction": -0.24}, "eV in a cell of twice the area": 3.47}}, {"charges": "+1/−1", "eV": {"HSE06": 1.62, "HISS": 1.76, "TASK": 1.49, "r²SCAN": 1.31}, "against monolayer WSe₂": {"in the gap": ["HSE06", "HISS", "TASK", "r²SCAN"]}, "in_HSE06": {"both_charges_can_be_the_lowest": true, "note": "The two charges differ in their bonds, so the distortion and any relaxation energy include that rebonding, which may have a barrier.", "from the edges of monolayer WSe₂, eV": {"over_valence": 1.62, "under_conduction": 0.13}, "from the edges of amorphous HfO₂, eV": {"over_valence": 3.93, "under_conduction": 1.63}}}, {"charges": "0/−1", "eV": {"HSE06": -0.25, "HISS": -0.13, "TASK": -0.53, "r²SCAN": -0.4}, "against monolayer WSe₂": {"under the valence edge": ["HSE06", "HISS", "TASK", "r²SCAN"]}, "in_HSE06": {"both_charges_can_be_the_lowest": false, "note": "The two charges differ in their bonds, so the distortion and any relaxation energy include that rebonding, which may have a barrier.", "from the edges of monolayer WSe₂, eV": {"over_valence": -0.25, "under_conduction": 2.0}, "from the edges of amorphous HfO₂, eV": {"over_valence": 2.06, "under_conduction": 3.5}, "at the fixed atoms of charge 0": {"vertical_level_eV": 1.99, "relaxation_energy_eV": 2.23}}}], "U = E(q+1) + E(q−1) − 2E(q), in eV, by q": {"0": {"HSE06": -3.74, "HISS": -3.79, "TASK": -4.04, "r²SCAN": -3.43}}, "charge_states": [{"charge": "+1", "formation_energy_eV": {"HSE06": -0.99, "HISS": -1.0, "r²SCAN": -0.63}, "in_HSE06": {"net_spin_moment_mu_B": 0, "atoms": [{"atom": "H211", "bonds_angstrom": {"O102": 0.968}, "iao_charge": 0.35}, {"atom": "Hf54", "bonds_angstrom": {"O177": 2.027, "O191": 2.034, "O127": 2.055, "O114": 2.062, "O148": 2.149, "O164": 2.157}, "iao_charge": 1.51, "iao_charge_in_the_clean_stack": 1.52}, {"atom": "O102", "bonds_angstrom": {"H211": 0.968, "Hf77": 2.193, "Hf50": 2.281}, "bond_angles_degrees": [104.2, 109.0, 146.7], "iao_charge": -0.82, "iao_charge_in_the_clean_stack": -0.81}, {"atom": "Hf65", "bonds_angstrom": {"O190": 1.893, "O125": 2.05, "O144": 2.054, "O187": 2.115, "O177": 2.139, "O183": 2.605}, "iao_charge": 1.53, "iao_charge_in_the_clean_stack": 1.55}, {"atom": "O178", "bonds_angstrom": {"Hf95": 2.154, "Hf62": 2.159, "Hf67": 2.182}, "bond_angles_degrees": [90.8, 99.0, 168.6], "iao_charge": -0.82, "iao_charge_in_the_clean_stack": -0.86}, {"atom": "Hf66", "bonds_angstrom": {"O199": 1.988, "O144": 2.048, "O192": 2.129, "O183": 2.139, "O103": 2.181, "O148": 2.192}, "iao_charge": 1.56, "iao_charge_in_the_clean_stack": 1.59}, {"atom": "O177", "bonds_angstrom": {"Hf54": 2.027, "Hf65": 2.139, "Hf78": 2.206}, "bond_angles_degrees": [103.0, 106.0, 143.6], "iao_charge": -0.8, "iao_charge_in_the_clean_stack": -0.81}, {"atom": "Hf80", "bonds_angstrom": {"O156": 1.99, "O167": 2.003, "O175": 2.044, "O143": 2.087, "O134": 2.217, "O163": 2.284}, "iao_charge": 1.55, "iao_charge_in_the_clean_stack": 1.56}], "new_bonds_angstrom": {"Hf64–O194": 2.65, "Hf77–O114": 2.29, "Hf78–O177": 2.21, "O102–H211": 0.97}, "broken_bonds_angstrom": {"Hf54–O102": 3.19, "Hf65–O178": 3.13, "Hf66–O177": 3.53, "Hf80–O194": 3.13, "Hf83–O102": 3.09, "Hf92–O177": 3.0}, "largest_move_of_a_host_atom_angstrom": {"within 5 Å": 1.16, "beyond": 0.89}, "included_correction_for_periodic_images_eV": 0.02, "near_atoms_angstrom": {"O102": [-0.76, -0.33, 1.31], "H211": [-1.43, 0.0, 0.7], "O152": [0.01, 0.04, -2.25], "O121": [-0.67, -2.02, -0.91], "O153": [0.05, 2.26, 0.58], "Hf84": [1.33, -1.34, -1.44], "O127": [1.37, -1.92, 0.57], "O179": [2.31, 0.36, -0.72], "O118": [-2.56, 0.65, -0.59], "Hf77": [-0.6, -2.5, 1.11], "Hf50": [-0.1, 1.53, 2.46], "Hf82": [-1.89, -0.61, -2.15], "Hf98": [1.65, 2.39, -0.62], "O191": [1.8, 0.88, 2.35], "Hf70": [-1.91, 2.57, -0.18], "O145": [0.06, 2.55, -1.97], "Hf54": [2.17, -1.11, 2.28], "O114": [0.38, -1.77, 3.05], "O148": [3.83, -1.37, 0.94], "O192": [3.11, -2.64, -1.67], "O156": [-2.49, 2.89, -2.25], "O163": [-3.1, 0.29, -3.41], "O164": [3.78, -0.21, 3.41], "O177": [2.75, -2.77, 3.31], "Hf66": [4.06, -3.37, 0.08], "Hf78": [0.89, -3.83, 3.85], "Hf80": [-3.97, 2.4, -3.49], "O144": [3.72, -4.84, 1.47], "O167": [-5.48, 2.31, -2.18], "O103": [3.54, -5.19, -1.01], "O143": [-3.1, 1.98, -5.34], "O183": [5.57, -3.04, 1.56], "Hf65": [4.23, -4.31, 3.39], "O199": [5.74, -3.84, -0.87], "O134": [-5.47, 1.0, -4.32], "Hf62": [-5.87, -3.91, 0.56], "O125": [2.53, -5.1, 4.21], "O187": [5.36, -2.71, 4.19], "O175": [-4.4, 4.34, -3.94], "Hf95": [-4.57, -5.26, 3.25], "Hf67": [6.14, 4.34, 3.23], "O178": [-6.35, -5.39, 2.05], "O190": [5.13, 5.71, 4.27]}}, "change of HSE06's formation energy in a cell of twice the area, eV": 0.02, "higher_forms_without_the_electronic_search": {"r²SCAN": [{"eV_higher": 0.57, "net_spin_moment_mu_B": 0, "new_bonds_angstrom": {"O198–H211": 0.97}, "broken_bonds_angstrom": {"Hf61–O198": 3.01}}, {"eV_higher": 0.73, "net_spin_moment_mu_B": 0, "new_bonds_angstrom": {"Hf93–H211": 2.44, "O135–H211": 0.99}, "broken_bonds_angstrom": {"Hf61–O198": 2.86}}, {"eV_higher": 0.76, "net_spin_moment_mu_B": 0, "new_bonds_angstrom": {"Hf64–O194": 2.75, "O147–H211": 1.01}, "broken_bonds_angstrom": {"Hf80–O194": 3.08}}, {"eV_higher": 0.86, "net_spin_moment_mu_B": 0, "new_bonds_angstrom": {"O153–H211": 0.97}}]}}, {"charge": "0", "formation_energy_eV": {"HSE06": 2.5, "HISS": 2.65, "r²SCAN": 2.4}, "in_HSE06": {"net_spin_moment_mu_B": 1, "atoms": [{"atom": "H211", "bonds_angstrom": {"Hf84": 2.37}, "iao_charge": 0.02}], "new_bonds_angstrom": {"Hf84–H211": 2.37}, "largest_move_of_a_host_atom_angstrom": {"within 5 Å": 0.11, "beyond": 0.07}, "hirshfeld_spins": {"H211": 0.52}, "hyperfine_couplings_MHz": [{"atom": "H211", "isotope": "H-1", "isotropic": 1329.3, "principal_values": [1324.5, 1327.4, 1336.1]}, {"atom": "O153", "isotope": "O-17", "isotropic": -36.0, "principal_values": [-57.2, -25.4, -25.3]}, {"atom": "O102", "isotope": "O-17", "isotropic": -30.2, "principal_values": [-43.7, -23.6, -23.4]}, {"atom": "O152", "isotope": "O-17", "isotropic": -19.0, "principal_values": [-37.1, -10.1, -9.8]}], "localised_orbitals": [{"eV": 1.91, "spin": "down", "filling": 0.0, "share_on_the_near_atoms": 0.9, "largest_shares": {"H211": 0.54}}], "included_correction_for_periodic_images_eV": 0.0, "near_atoms_angstrom": {"H211": [0.0, 0.0, 0.0], "O153": [0.0, 2.09, 0.58], "O102": [-0.2, -0.76, 2.11], "O152": [-0.03, -0.04, -2.36], "Hf84": [1.32, -1.36, -1.42], "O121": [-0.72, -2.06, -0.95], "O179": [2.27, 0.38, -0.81], "O127": [1.4, -1.98, 0.56], "O118": [-2.6, 0.59, -0.59], "Hf77": [-0.66, -2.58, 1.01], "Hf98": [1.58, 2.37, -0.63], "Hf82": [-1.93, -0.62, -2.15], "Hf50": [-0.08, 1.53, 2.56], "O191": [1.84, 0.96, 2.33], "Hf70": [-1.96, 2.47, -0.14], "O145": [-0.01, 2.5, -1.99], "Hf54": [2.02, -1.12, 2.39]}}, "change of HSE06's formation energy in a cell of twice the area, eV": 0.0}, {"charge": "−1", "formation_energy_eV": {"HSE06": 2.25, "HISS": 2.52, "r²SCAN": 2.0}, "in_HSE06": {"net_spin_moment_mu_B": 0, "atoms": [{"atom": "H211", "bonds_angstrom": {"Hf50": 2.142, "Hf98": 2.158, "Hf70": 2.364}, "bond_angles_degrees": [91.7, 93.2, 99.5], "iao_charge": -0.31}, {"atom": "Hf51", "bonds_angstrom": {"O195": 1.937, "O106": 2.125, "O189": 2.129, "O174": 2.133, "O140": 2.253, "O126": 2.335, "O139": 2.386}, "iao_charge": 1.57, "iao_charge_in_the_clean_stack": 1.57}, {"atom": "O122", "bonds_angstrom": {"Hf68": 1.981, "Hf86": 1.983}, "bond_angles_degrees": [101.6], "iao_charge": -0.76, "iao_charge_in_the_clean_stack": -0.77}, {"atom": "Hf62", "bonds_angstrom": {"O112": 1.983, "O166": 1.991, "O138": 2.061, "O183": 2.07, "O199": 2.139}, "iao_charge": 1.61, "iao_charge_in_the_clean_stack": 1.61}, {"atom": "O178", "bonds_angstrom": {"Hf67": 2.114, "Hf95": 2.149, "Hf65": 2.178}, "bond_angles_degrees": [93.2, 93.6, 136.8], "iao_charge": -0.82, "iao_charge_in_the_clean_stack": -0.86}, {"atom": "Hf65", "bonds_angstrom": {"O190": 1.986, "O144": 2.041, "O187": 2.095, "O125": 2.156, "O178": 2.178, "O177": 2.209}, "iao_charge": 1.55, "iao_charge_in_the_clean_stack": 1.55}, {"atom": "O183", "bonds_angstrom": {"Hf62": 2.07, "Hf66": 2.093, "Hf92": 2.105}, "bond_angles_degrees": [100.2, 109.8, 144.6], "iao_charge": -0.77, "iao_charge_in_the_clean_stack": -0.77}], "new_bonds_angstrom": {"Hf50–H211": 2.14, "Hf60–O153": 2.27, "Hf70–H211": 2.36, "Hf91–O163": 2.34, "Hf98–H211": 2.16}, "broken_bonds_angstrom": {"Hf51–O122": 2.99, "Hf62–O178": 3.15, "Hf65–O183": 2.92}, "largest_move_of_a_host_atom_angstrom": {"within 5 Å": 1.17, "beyond": 0.49}, "localised_orbitals": [{"eV": -1.73, "spin": "both", "filling": 1.0, "share_on_the_near_atoms": 0.74, "largest_shares": {"H211": 0.36, "O153": 0.15}}], "included_correction_for_periodic_images_eV": 0.03, "near_atoms_angstrom": {"H211": [-0.07, 0.98, 0.31], "O102": [-0.18, -0.84, 2.08], "O152": [-0.01, -0.01, -2.27], "O121": [-0.69, -2.04, -0.94], "Hf84": [1.35, -1.38, -1.39], "O179": [2.26, 0.35, -0.76], "O127": [1.41, -2.06, 0.54], "O118": [-2.57, 0.67, -0.67], "Hf98": [1.47, 2.29, -0.45], "Hf50": [-0.06, 1.59, 2.37], "Hf82": [-1.89, -0.67, -2.11], "Hf77": [-0.69, -2.65, 1.01], "O191": [1.85, 0.94, 2.18], "Hf70": [-1.8, 2.52, -0.19], "O145": [-0.12, 2.53, -1.8], "O153": [0.13, 3.11, 0.87], "Hf54": [2.03, -1.16, 2.33], "O177": [3.41, -2.78, 2.55], "Hf66": [3.99, -3.3, 0.26], "O112": [-4.94, -1.97, 0.86], "Hf92": [5.12, -1.36, 2.57], "O138": [-4.85, -3.72, -1.59], "Hf68": [-2.23, -2.91, -5.31], "O144": [3.99, -4.99, 1.42], "O183": [5.77, -2.89, 1.29], "O166": [-4.52, -4.82, 1.15], "O126": [-4.25, -2.05, -4.91], "O199": [5.65, -3.71, -1.03], "Hf62": [-5.81, -3.63, 0.22], "O125": [2.52, -4.93, 4.1], "Hf65": [4.5, -4.53, 3.34], "O140": [-3.95, -4.39, -4.24], "O187": [5.51, -2.85, 4.09], "O189": [-6.43, -2.65, -3.62], "Hf95": [-4.76, -5.32, 3.29], "Hf67": [6.02, 4.18, 3.53], "O122": [-3.15, -4.03, -6.67], "O190": [4.76, 5.33, 4.54], "Hf86": [-3.28, 5.66, -5.73], "Hf51": [-5.81, -3.74, -5.33], "O178": [6.39, -5.36, 2.66], "O139": [-6.37, -5.18, -3.51], "O174": [5.56, -4.77, -5.69], "O195": [-6.28, -2.59, -6.81], "O106": [-5.28, -5.66, -6.08]}}, "higher_forms_without_the_electronic_search": {"r²SCAN": [{"eV_higher": 0.04, "net_spin_moment_mu_B": 0, "new_bonds_angstrom": {"Hf73–O152": 2.43, "Hf82–H211": 2.09, "Hf84–H211": 2.04}}, {"eV_higher": 0.08, "net_spin_moment_mu_B": 0, "new_bonds_angstrom": {"Hf64–O194": 2.69, "Hf77–H211": 2.21, "Hf93–H211": 2.25, "Hf97–H211": 2.11}, "broken_bonds_angstrom": {"Hf80–O194": 3.08}}, {"eV_higher": 0.14, "net_spin_moment_mu_B": 0, "new_bonds_angstrom": {"Hf70–H211": 1.87, "Hf72–O199": 2.6, "Hf91–O163": 2.42, "Hf97–H211": 1.92}, "broken_bonds_angstrom": {"Hf51–O122": 3.01, "Hf62–O178": 3.22, "Hf65–O183": 2.84}}, {"eV_higher": 0.18, "net_spin_moment_mu_B": 0, "new_bonds_angstrom": {"Hf50–H211": 2.03, "Hf56–O147": 2.42, "Hf83–H211": 2.34, "Hf85–H211": 1.96}}]}}], "agreement_of_the_functionals": {"formation_energies_of_one_sign": "3 of 3"}, "run_times": ["r²SCAN relaxation in our DFT code, 30 runs (210 to 211 atoms): 117 to 2,582 s each on 16 vCPUs (AMD EPYC, AMD EPYC 9755, Intel Xeon, Intel Xeon 6975P-C, Intel Xeon Platinum 8488C).", "search of the defect's forms with the learned potential PET-MAD, 2 runs (211 atoms): 273 to 395 s each on 16 vCPUs (AMD EPYC, Intel Xeon).", "r²SCAN single point with a search for lower states in our DFT code, 4 runs (210 to 211 atoms): 215 to 914 s each on 32 vCPUs (AMD EPYC, Intel Xeon).", "r²SCAN rough single points on the proposed forms in our DFT code, 8 runs (211 atoms): 151 to 352 s each on 16 vCPUs (AMD EPYC, AMD EPYC 9755, Intel Xeon).", "relaxations with a learned potential, and not DFT, 6 runs (211 atoms): 8 to 18 s each on one shared H100.", "HSE06 relaxation in our DFT code, 2 runs (210 to 420 atoms): 37 to 58 s each on one H200.", "HSE06 single point with a search for lower states in our DFT code (210 atoms): 66 s on one H200.", "HSE06 relaxation in our DFT code, 3 runs (211 atoms): 760 to 2,581 s each on 32 vCPUs (Intel Xeon).", "HSE06 single point with a search for lower states in our DFT code, 4 runs (211 atoms): 1,382 to 5,079 s each on 32 vCPUs (AMD EPYC).", "HISS single point with a search for lower states in our DFT code, 3 runs (211 atoms): 1,444 to 2,093 s each on 32 vCPUs (AMD EPYC).", "HISS single point with a search for lower states in our DFT code (210 atoms): 122 s on one H200.", "TASK single point with a search for lower states in our DFT code, 4 runs (210 to 211 atoms): 222 to 487 s each on 32 vCPUs (AMD EPYC).", "HSE06 relaxation in our DFT code, 3 runs (421 atoms): 90 to 152 s each on one H100."]}